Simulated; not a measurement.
{"formula": "Ca2MgCl6", "space_group": "C2/m", "property": "orbital make-up of the electronic states", "method": {"name": "r²SCAN+rVV10, with Löwdin's projections of the states", "program": "our DFT code", "known_error": "In our tests on 61 crystals, our DFT code and VASP agreed within 0.05 eV on a centre and 1 point on a share nine times in ten, but another choice of orbitals often changes a share by 10 to 60% of itself, and typically moves a centre by 0.1 eV, or by 0.3 for an early metal's d and 0.7 for a metal's p."}, "notes": ["Our DFT code projects the states on free atoms' orbitals, made orthogonal by Löwdin's method, and our own script averages over energy, so counts and shares are approximate.", "A shell's centre is the mean energy of the middle 80% of its filled states, over all its element's atoms, and its marks are the means around their 10% and 90% points. Its count includes its share of the bonds, so a formally empty shell has one too.", "Energies are from the valence-band top, and states are counted down to −17 eV. A shell may have gaps between its marks, so its centre is a mean and needn't be a level. Weight in a distant band can pull a mark far out, and the centre too.", "The shares of the highest filled and the lowest empty state are means over any states that are degenerate with them. Those within 0.3 eV can differ, since a flatter band nearby can outweigh that state.", "The rest of the states lies in shells that aren't named, such as most elements' outer s, or in no orbital, as between the atoms. Most metals' empty p shells aren't projected on, so their neighbours' counts and shares take in part of that weight.", "The empty d shell of Ca is projected on for the shares, and not for the counts.", "The d shell of Ca is wide enough to take in part of the neighbours' states, so its weight in the filled states can be too high.", "The remaining notes are on the crystal's structure and ground state.", "The gap of a halide in r²SCAN+rVV10 is typically 25 to 35% too narrow, by our tests."], "caution": "The crystal's structure or ground state is in some doubt; see the notes after the results.", "structure": {"cell": {"a": 13.408, "b": 3.913, "c": 9.025, "beta": 100.46}, "sites": [["Ca", "4i", 0.331, 0, 0.6785], ["Mg", "2a", 0, 0, 0], ["Cl", "4i", 0.0259, 0, 0.2797], ["Cl", "4i", 0.3107, 0, 0.3704], ["Cl", "4i", 0.3731, 0, 0.9854]], "relaxed_in": "r²SCAN+rVV10", "starting_structure": "a calculated one from the Alexandria database"}, "values": {"filled_shells": {"Cl 3p": {"electrons_per_atom": 5.7, "centre_eV": -1.35, "lower_mark_eV": -2.4, "upper_mark_eV": -0.5}}, "shares_within_0.3_eV_of_the_valence_band_top_percent": {"Cl 3p": 99, "Ca 3d": 1, "the rest": 1}, "shares_within_0.3_eV_of_the_conduction_band_bottom_percent": {"Ca 3d": 76, "Cl 3p": 5, "the rest": 18}, "shares_of_the_highest_filled_state_percent": {"Cl 3p": 99, "the rest": 1}, "shares_of_the_lowest_empty_state_percent": {"Ca 3d": 82, "Cl 3p": 5, "the rest": 12}}, "ground_state": {"method": "r²SCAN+rVV10", "program": "our DFT code", "energy_above_hull_meV_per_atom": 41, "magnetic_order": "none"}, "notes_on_the_results": {"notes": ["The remaining notes are on the crystal's structure and ground state.", "Started from a learned potential's guess instead, DFT relaxes the crystal into another form, with space group C2/m and 25.58 Å³ per atom, which is 4 meV per atom lower."]}, "run_times": {"this_property": ["Our DFT code, r²SCAN+rVV10 single point with density of states, 2 runs (9 atoms, 147 k-points, 1,575-point k-mesh for the density of states): 19 to 27 s each on 16 vCPUs (Intel Xeon).", "Of these, the runs added for the analysis of the shells (methods run: r²SCAN+rVV10) used 5.1 vCPU-minutes.", "Of these, the runs added for the analysis of the band edges (methods run: r²SCAN+rVV10) used 7.2 vCPU-minutes.", "A calculation may also rest on runs that weren't added for it."]}}